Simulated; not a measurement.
{"formula": "Zr3MoMn8", "space_group": "P1", "property": "orbital make-up of the electronic states", "method": {"name": "r²SCAN, with Löwdin's projections of the states", "program": "our DFT code", "known_error": "In our tests on 61 crystals, our DFT code and VASP agreed within 0.05 eV on a centre and 1 point on a share nine times in ten, but another choice of orbitals often changes a share by 10 to 60% of itself, and typically moves a centre by 0.1 eV, or by 0.3 for an early metal's d and 0.7 for a metal's p."}, "notes": ["Our DFT code projects the states on free atoms' orbitals, made orthogonal by Löwdin's method, and our own script averages over energy, so counts and shares are approximate.", "A shell's centre is the mean energy of the middle 80% of its filled states, over all its element's atoms, and its marks are the means around their 10% and 90% points. Its count includes its share of the bonds, so a formally empty shell has one too.", "Energies are from the Fermi level, and states are counted down to −12 eV, or −17 for Zr 4d and Mo 4d. A shell may have gaps between its marks, so its centre is a mean and needn't be a level. Weight in a distant band can pull a mark far out, and the centre too.", "Densities of states are of both spins, and are converged to about 5%, except beside narrow peaks and in dips. Those at the Fermi level are averaged over about 0.1 eV, so beside a steep edge they take in its tail.", "The rest of the states lies in shells that aren't named, such as most elements' outer s, or in no orbital, as between the atoms. Most metals' empty p shells aren't projected on, so their neighbours' counts and shares take in part of that weight.", "The remaining notes are on the crystal's structure and ground state.", "A non-collinear magnetic order, of which none was calculated, may be lower.", "r²SCAN can give a metal moments that are too large, or that the real one lacks, and can choose the wrong order.", "r²SCAN's large moments on Mn made several metals' volumes over 5% too large in our tests."], "caution": "The crystal's structure or ground state is in some doubt; see the notes after the results.", "structure": {"cell": {"a": 5.087, "b": 5.128, "c": 8.884, "alpha": 73.57, "beta": 73.64, "gamma": 60.67}, "sites": [["Zr", "1a", 0, 0, 0], ["Zr", "1a", 0.1182, 0.1292, 0.6206], ["Zr", "1a", 0.503, 0.5024, 0.4822], ["Mo", "1a", 0.6203, 0.6214, 0.1159], ["Mn", "1a", 0.0693, 0.5768, 0.8162], ["Mn", "1a", 0.0861, 0.5538, 0.2992], ["Mn", "1a", 0.0941, 0.0522, 0.2953], ["Mn", "1a", 0.3118, 0.3187, 0.0569], ["Mn", "1a", 0.5694, 0.077, 0.813], ["Mn", "1a", 0.5764, 0.5827, 0.8128], ["Mn", "1a", 0.592, 0.0479, 0.3018], ["Mn", "1a", 0.8094, 0.8133, 0.5553]], "relaxed_in": "r²SCAN", "starting_structure": "a calculated one from the Alexandria database"}, "values": {"filled_shells": {"Zr 4d": {"electrons_per_atom": 3.2, "centre_eV": -1.81, "lower_mark_eV": -4.1, "upper_mark_eV": -0.3}, "Mo 4d": {"electrons_per_atom": 5.5, "centre_eV": -1.6, "lower_mark_eV": -3.9, "upper_mark_eV": -0.4}, "Mn 3d": {"electrons_per_atom": 5.6, "centre_eV": -2.83, "lower_mark_eV": -4.1, "upper_mark_eV": -0.9}}, "states_at_the_fermi_level_per_eV_per_atom": 0.87, "mean_states_per_eV_per_atom_in_ranges_from_the_fermi_level": {"−1.5 to 0 eV": 1.07, "−0.3 to 0 eV": 0.87, "0 to 0.3 eV": 0.79, "0 to 1.5 eV": 1.08}, "shares_at_the_fermi_level_percent": {"Mn 3d": 45, "Zr 4d": 26, "Mo 4d": 13, "the rest": 16}, "states_at_the_fermi_level_per_eV_per_atom_of_its_element": {"Zr 4d": 0.89, "Mo 4d": 1.31, "Mn 3d": 0.59}}, "ground_state": {"method": "r²SCAN", "program": "our DFT code", "energy_above_hull_meV_per_atom": 73, "magnetic_order": "ferrimagnetic", "kind_of_order_is_decided_in_this_method": false}, "notes_on_the_results": {"notes": ["Within 1.5 eV of the Fermi level the density of states, per eV and atom and averaged over about 0.1 eV, is highest (1.32) at +1.00 eV. Within 1.5 eV of the Fermi level it is lowest (0.78) at +0.10 eV.", "The remaining notes are on the crystal's structure and ground state.", "The crystal's relaxation began in space group R3m with 12 atoms in the primitive cell, and didn't keep that symmetry.", "The magnetic order is undecided, since the lowest states are too close to rank with confidence.", "Against the structure on which the magnetic orders were first compared, the lowest one's relaxation strains the crystal by up to 2.2% and shifts atoms by up to 0.12 Å."]}, "run_times": {"this_property": ["Our DFT code, r²SCAN single point with density of states (12 atoms, 320 k-points, 1,800-point k-mesh for the density of states, spin-polarised): 8.9 min on 16 vCPUs (AMD EPYC)."]}}